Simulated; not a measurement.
{"what": "Decomposition of Si(CH3)3(OCH(CH2N(CH3)2)(CH3)) in the gas", "formula": "SiC8H21NO", "about": "The first step by which one uncharged molecule falls into two, in the gas, which competes with atomic layer deposition. Routes of several steps, chains of radicals, reactions between molecules and those on surfaces weren't searched, and any of them can be far faster. The molecule is a precursor, a co-reactant or a possible by-product of a cycle that deposits a conductor, and may never have been made. Formulas show which atoms are joined, and no multiple bonds.", "method": {"program": "The DFT code, in Gaussian basis sets, with all electrons and scalar relativity (X2C), but for the values that are marked as in plane waves.", "search": "The learned potential OrbMol-v2 searched each species' shapes, conformers and spins. It also ranked the breaking of every bond outside a ring, and the usual eliminations, in which an atom or group moves through a ring of up to six to another that then leaves. It sought the saddles of up to six with low products. DFT followed the loss of each ligand from a metal, and what the potential found likeliest of the rest. Retro-ene steps, those that break two bonds of a ring, and most within one alkyl group weren't searched.", "structures": "The lowest few forms of each low spin, and the saddles, were relaxed in PBE0-D3(BJ), which also gave the harmonic vibrations. That used x2c-TZVPPall on C and H, and the energies' basis on other atoms.", "energies": "Single points on those structures, each with a search for lower electronic states, in x2c-TZVPPall (quadruple zeta from K on) with added diffuse functions, and with no counterpoise correction. Open shells are unrestricted, and so is a singlet where that lowers it. Each species has the spin that is lowest in ωB97M-V, which is the main method, and a saddle has the molecule's. ωB97M(2) is a double hybrid, which can fail badly for a partly filled d shell.", "plane_waves": "Four functionals that are used on metals' surfaces are shown for comparison, and enter no rate. They are PAW single points on the same structures and spins, with 10 Å or more between periodic images, and cutoffs centred on 510 or 570 eV. RPBE has no dispersion, and optB88-vdW is close kin to rev-vdW-DF2, so their agreement shows little.", "thermal_terms": "An ideal gas of rigid rotors with unscaled harmonic vibrations, in one conformer. The entropy of modes under about 100 cm⁻¹ is damped by Grimme's formula. All the methods share these terms, and the spin–orbit shift.", "charges_and_bond_orders": "Intrinsic charges come from the DFT code's own form of intrinsic atomic orbitals, and bond orders are Wiberg–Mayer indices in similar orbitals.", "rates": "A channel with a saddle has transition-state theory's rate, with no tunnelling. One without is a rough ceiling, as no path was calculated: the equilibrium constant, times the rate at which its products would rejoin at every collision of hard spheres 5 Å across. That ceiling and kT/h cap every channel. A barrier to rejoining, a change of spin or the need to line up can make the real rate lower by powers of ten. Each is then slowed to 100 Pa of N2 by Lindemann and Hinshelwood's formula, with strong collisions and harmonic states. They're forward rates alone, and an error of 10 kJ/mol changes one 8-fold at 300 °C. The shared entropies' error can be tenfold too, and isn't in the spread."}, "check_against_measurements": "On 36 measured main-group bond enthalpies (nearly all to H, halogens or alkyls, and none of them to Ga or In), ωB97M-V is off by a mean of 10 kJ/mol (3.1%), and passes the marks that were set beforehand. A check on 9 measured activation energies (of β-hydride elimination from alkyls of B, Al and Ga, and of the decay of SiH4, Si2H6 and GeH4) missed its marks, as only 5 gave a saddle in PBE0. With ωB97M-V added for such saddles, 9 of the same cases give one, and ωB97M-V is off by a mean of 10 kJ/mol (6.3%), and most on Si2H6, whose saddle lies under its products. Its changes between like molecules are 83% off, and too few are clear for a verdict. Those had too few cases like this molecule's fastest channel to check it. Against 5 measured rates of silanes' and aluminium alkyls' eliminations at high pressure, the rates were off by a mean factor of 18.1 in ωB97M-V, 19.8 in PBE0-D3(BJ) and 86.0 in r²SCAN-D4. As free-energy barriers, in ωB97M-V, 8 differences between them of over 0.2 eV (0.68 on average) were 29% off, and 100% had the right sign. So ωB97M-V missed our pass mark (tenfold, with differences under 50% off and 85% right in sign). No transition metal's rate was checked, nor the slowing at low pressure.", "searched": {"starts_of_the_molecule": 44, "channels_ranked_by_the_learned_potential": 20, "saddles_sought": 6, "saddles_that_it_found": 4}, "doubts": ["Some of these results are doubtful; see the notes after them."], "channels": [{"reaction": "Si(CH3)3(OCH(CH2N(CH3)2)(CH3)) → Si(CH3)3(OCHCH3) + CH3N(CH2)CH3", "how": "a covalent bond breaks", "products_less_the_molecule": {"enthalpy_at_298_K_kJ_per_mol": {"ωB97M-V": 322.8, "PBE0-D3(BJ)": 304.1, "r²SCAN-D4": 285.7, "ωB97M(2)": 329.1}, "agreement": "They agree on its sign, and span 43 kJ/mol, or 13% of ωB97M-V's.", "the_same_in_plane_waves": {"rev-vdW-DF2": 297.2, "r²SCAN+rVV10": 287.8, "optB88-vdW": 296.2, "RPBE": 236.3}, "PBE0-D3(BJ)_entropy_at_298_K_and_1_bar_J_per_mol_K": 228}, "ceiling_on_the_forward_rate_at_300_°C": {"log10_per_s_in_100_Pa_of_N2": {"ωB97M-V": -7.6, "PBE0-D3(BJ)": -5.9, "r²SCAN-D4": -4.2, "ωB97M(2)": -8.1}, "in_ωB97M-V": {"at_high_pressure": {"log10_per_s": -7.6, "Arrhenius_energy_kJ_per_mol": 324, "log10_of_the_prefactor_per_s": 22.0}, "log10_of_the_share_of_10_Pa_of_this_reactant_that_this_step_alone_would_split_at_equilibrium": -6.7}}}, {"reaction": "Si(CH3)3(OCH(CH2N(CH3)2)(CH3)) → Si(CH3)3(OCH(CH2NCH3)(CH3)) + CH3", "how": "a covalent bond breaks", "products_less_the_molecule": {"enthalpy_at_298_K_kJ_per_mol": {"ωB97M-V": 323.8, "PBE0-D3(BJ)": 311.3, "r²SCAN-D4": 284.2, "ωB97M(2)": 330.2}, "agreement": "They agree on its sign, and span 46 kJ/mol, or 14% of ωB97M-V's.", "the_same_in_plane_waves": {"rev-vdW-DF2": 317.5, "r²SCAN+rVV10": 286.7, "optB88-vdW": 309.4, "RPBE": 264.9}, "PBE0-D3(BJ)_entropy_at_298_K_and_1_bar_J_per_mol_K": 187}, "ceiling_on_the_forward_rate_at_300_°C": {"log10_per_s_in_100_Pa_of_N2": {"ωB97M-V": -9.7, "PBE0-D3(BJ)": -8.6, "r²SCAN-D4": -6.1, "ωB97M(2)": -10.3}, "in_ωB97M-V": {"at_high_pressure": {"log10_per_s": -9.7, "Arrhenius_energy_kJ_per_mol": 324, "log10_of_the_prefactor_per_s": 19.8}, "log10_of_the_share_of_10_Pa_of_this_reactant_that_this_step_alone_would_split_at_equilibrium": -7.8}}}, {"reaction": "Si(CH3)3(OCH(CH2N(CH3)2)(CH3)) → CH3CHCHN(CH3)CH3 + Si(CH3)3(OH)", "how": "H moves from C to O through a ring of 4 atoms, and the bond between that O and C breaks", "products_less_the_molecule": {"enthalpy_at_298_K_kJ_per_mol": {"ωB97M-V": 41.0, "PBE0-D3(BJ)": 39.1, "r²SCAN-D4": 32.7, "ωB97M(2)": 40.8}, "agreement": "They agree on its sign, and span 8 kJ/mol, or 20% of ωB97M-V's.", "the_same_in_plane_waves": {"rev-vdW-DF2": 29.7, "r²SCAN+rVV10": 36.3, "optB88-vdW": 33.2, "RPBE": -24.7}, "PBE0-D3(BJ)_entropy_at_298_K_and_1_bar_J_per_mol_K": 203}, "saddle": {"notes": "It's the lowest of 32 tries with the learned potential, refined in PBE0-D3(BJ). Only the potential's own saddle, which lies close by, was followed downhill to both sides.", "over_the_molecule": {"enthalpy_at_298_K_kJ_per_mol": {"ωB97M-V": 262.3, "PBE0-D3(BJ)": 253.4, "r²SCAN-D4": 237.5, "ωB97M(2)": 261.9}, "agreement": "They agree on its sign, and span 25 kJ/mol, or 9% of ωB97M-V's.", "the_same_in_plane_waves": {"rev-vdW-DF2": 221.5, "r²SCAN+rVV10": 239.0, "optB88-vdW": 224.0, "RPBE": 206.5}, "PBE0-D3(BJ)_entropy_at_298_K_and_1_bar_J_per_mol_K": 16}, "in_PBE0-D3(BJ)": {"imaginary_wavenumber_cm⁻¹": 1791, "breaking": [{"bond": "C–H", "length_Å": 1.312, "PBE0_order": 0.45}, {"bond": "C–O", "length_Å": 2.024, "PBE0_order": 0.37}], "forming": [{"bond": "O–H", "length_Å": 1.347, "PBE0_order": 0.3}], "atoms_Å": "C 0.000 0.000 0.000; H 0.063 -0.378 1.028; H 0.899 0.572 -0.215; H -0.870 0.652 -0.066; C -0.141 -1.164 -0.899; H 0.743 -1.753 -1.113; C -1.390 -1.730 -1.220; H -2.261 -1.341 -0.677; H -1.122 -0.947 -2.238; N -1.428 -3.091 -1.648; C -2.465 -3.327 -2.627; H -2.408 -4.357 -2.983; H -2.324 -2.662 -3.479; H -3.478 -3.161 -2.223; C -1.525 -4.017 -0.540; H -1.472 -5.043 -0.909; H -2.466 -3.905 0.026; H -0.695 -3.860 0.150; O -0.097 -0.188 -2.672; Si 0.952 -0.434 -3.911; C 0.703 -2.135 -4.661; H 1.467 -2.359 -5.411; H -0.272 -2.204 -5.152; H 0.739 -2.912 -3.893; C 0.699 0.861 -5.239; H 0.874 1.864 -4.844; H 1.377 0.705 -6.083; H -0.325 0.828 -5.621; C 2.704 -0.310 -3.247; H 3.439 -0.421 -4.048; H 2.907 -1.088 -2.506; H 2.873 0.659 -2.771"}}, "forward_rate_at_300_°C": {"log10_per_s_in_100_Pa_of_N2": {"ωB97M-V": -10.0, "PBE0-D3(BJ)": -9.2, "r²SCAN-D4": -7.8, "ωB97M(2)": -10.0}, "in_ωB97M-V": {"at_high_pressure": {"log10_per_s": -10.0, "Arrhenius_energy_kJ_per_mol": 267, "log10_of_the_prefactor_per_s": 14.3}, "log10_of_the_share_of_10_Pa_of_this_reactant_that_this_step_alone_would_split_at_equilibrium": 0.0}}}, {"reaction": "Si(CH3)3(OCH(CH2N(CH3)2)(CH3)) → CH3N(CH3)CH2CHCH2 + Si(CH3)3(OH)", "how": "H moves from C to O through a ring of 4 atoms, and the bond between that O and C breaks", "products_less_the_molecule": {"enthalpy_at_298_K_kJ_per_mol": {"ωB97M-V": 66.9, "PBE0-D3(BJ)": 72.8, "r²SCAN-D4": 67.4, "ωB97M(2)": 65.6}, "agreement": "They agree on its sign, and span 7 kJ/mol, or 11% of ωB97M-V's.", "the_same_in_plane_waves": {"rev-vdW-DF2": 62.6, "r²SCAN+rVV10": 70.5, "optB88-vdW": 65.0, "RPBE": 11.6}, "PBE0-D3(BJ)_entropy_at_298_K_and_1_bar_J_per_mol_K": 199}, "saddle": {"notes": "It's the lowest of 40 tries with the learned potential, refined in PBE0-D3(BJ). Only the potential's own saddle, which lies close by, was followed downhill to both sides.", "over_the_molecule": {"enthalpy_at_298_K_kJ_per_mol": {"ωB97M-V": 261.2, "PBE0-D3(BJ)": 254.7, "r²SCAN-D4": 239.1, "ωB97M(2)": 262.5}, "agreement": "They agree on its sign, and span 23 kJ/mol, or 9% of ωB97M-V's.", "the_same_in_plane_waves": {"rev-vdW-DF2": 224.5, "r²SCAN+rVV10": 240.6, "optB88-vdW": 226.9, "RPBE": 215.4}, "PBE0-D3(BJ)_entropy_at_298_K_and_1_bar_J_per_mol_K": 10}, "in_PBE0-D3(BJ)": {"imaginary_wavenumber_cm⁻¹": 1868, "breaking": [{"bond": "C–H", "length_Å": 1.353, "PBE0_order": 0.42}, {"bond": "C–O", "length_Å": 1.972, "PBE0_order": 0.39}], "forming": [{"bond": "O–H", "length_Å": 1.287, "PBE0_order": 0.35}], "atoms_Å": "C 0.000 0.000 0.000; H 1.007 -0.010 0.398; H 0.064 -0.083 -1.349; H -0.630 0.831 0.300; C -0.617 -1.229 -0.286; H -0.012 -2.128 -0.278; C -2.090 -1.414 -0.244; H -2.381 -1.358 0.826; H -2.548 -0.552 -0.733; N -2.566 -2.627 -0.861; C -3.968 -2.538 -1.194; H -4.278 -3.446 -1.714; H -4.137 -1.691 -1.861; H -4.616 -2.418 -0.308; C -2.291 -3.796 -0.062; H -2.600 -4.692 -0.603; H -2.818 -3.781 0.909; H -1.222 -3.886 0.137; O -0.375 -0.924 -2.219; Si -0.124 -1.873 -3.540; C -1.723 -2.136 -4.477; H -1.573 -2.757 -5.364; H -2.146 -1.182 -4.801; H -2.453 -2.630 -3.832; C 1.129 -1.037 -4.655; H 2.080 -0.895 -4.136; H 1.319 -1.632 -5.551; H 0.771 -0.055 -4.973; C 0.533 -3.542 -2.991; H 0.735 -4.191 -3.847; H -0.198 -4.046 -2.356; H 1.464 -3.436 -2.427"}}, "forward_rate_at_300_°C": {"log10_per_s_in_100_Pa_of_N2": {"ωB97M-V": -10.3, "PBE0-D3(BJ)": -9.7, "r²SCAN-D4": -8.2, "ωB97M(2)": -10.4}, "in_ωB97M-V": {"at_high_pressure": {"log10_per_s": -10.3, "Arrhenius_energy_kJ_per_mol": 265, "log10_of_the_prefactor_per_s": 13.9}, "log10_of_the_share_of_10_Pa_of_this_reactant_that_this_step_alone_would_split_at_equilibrium": 0.0}}}, {"reaction": "Si(CH3)3(OCH(CH2N(CH3)2)(CH3)) → CH3N(CH3)CH2C(CH3)O + SiH(CH3)3", "how": "H moves from C to Si through a ring of 4 atoms, and the bond between that Si and O breaks", "products_less_the_molecule": {"enthalpy_at_298_K_kJ_per_mol": {"ωB97M-V": 162.5, "PBE0-D3(BJ)": 160.1, "r²SCAN-D4": 158.6, "ωB97M(2)": 159.4}, "agreement": "They agree on its sign, and span 4 kJ/mol, or 2% of ωB97M-V's.", "the_same_in_plane_waves": {"rev-vdW-DF2": 146.0, "r²SCAN+rVV10": 162.0, "optB88-vdW": 149.8, "RPBE": 90.8}, "PBE0-D3(BJ)_entropy_at_298_K_and_1_bar_J_per_mol_K": 188}, "saddle": {"notes": "It's the lowest of 32 tries with the learned potential, refined in PBE0-D3(BJ). It was followed downhill to both sides in PBE0-D3(BJ).", "over_the_molecule": {"enthalpy_at_298_K_kJ_per_mol": {"ωB97M-V": 288.6, "PBE0-D3(BJ)": 277.8, "r²SCAN-D4": 271.0, "ωB97M(2)": 290.4}, "agreement": "They agree on its sign, and span 19 kJ/mol, or 7% of ωB97M-V's.", "the_same_in_plane_waves": {"rev-vdW-DF2": 257.0, "r²SCAN+rVV10": 271.0, "optB88-vdW": 261.3, "RPBE": 268.6}, "PBE0-D3(BJ)_entropy_at_298_K_and_1_bar_J_per_mol_K": -12}, "in_PBE0-D3(BJ)": {"imaginary_wavenumber_cm⁻¹": 452, "breaking": [{"bond": "C–H", "length_Å": 1.423, "PBE0_order": 0.38}, {"bond": "Si–O", "length_Å": 2.396, "PBE0_order": 0.13}], "forming": [{"bond": "Si–H", "length_Å": 1.633, "PBE0_order": 0.4}], "atoms_Å": "C 0.000 0.000 0.000; H 0.368 -0.686 0.765; H 0.804 0.656 -0.329; H -0.785 0.626 0.433; C -0.585 -0.715 -1.195; H 0.479 -1.613 -1.489; C -1.479 -1.913 -0.883; H -1.030 -2.523 -0.097; H -2.452 -1.554 -0.524; N -1.609 -2.687 -2.106; C -2.789 -2.286 -2.861; H -2.821 -2.824 -3.808; H -2.738 -1.218 -3.056; H -3.708 -2.514 -2.303; C -1.624 -4.117 -1.861; H -1.652 -4.648 -2.814; H -2.500 -4.425 -1.273; H -0.721 -4.414 -1.329; O -0.857 -0.044 -2.238; Si 0.552 -1.773 -3.113; C 1.409 -3.458 -3.145; H 2.103 -3.466 -3.991; H 0.718 -4.290 -3.284; H 1.992 -3.641 -2.240; C -0.381 -1.649 -4.732; H -1.031 -0.778 -4.766; H 0.381 -1.539 -5.511; H -0.958 -2.545 -4.960; C 1.915 -0.479 -3.178; H 2.421 -0.547 -4.146; H 2.662 -0.640 -2.398; H 1.507 0.526 -3.078"}}, "forward_rate_at_300_°C": {"log10_per_s_in_100_Pa_of_N2": {"ωB97M-V": -13.8, "PBE0-D3(BJ)": -12.8, "r²SCAN-D4": -12.1, "ωB97M(2)": -13.9}, "in_ωB97M-V": {"at_high_pressure": {"log10_per_s": -13.8, "Arrhenius_energy_kJ_per_mol": 295, "log10_of_the_prefactor_per_s": 13.1}, "log10_of_the_share_of_10_Pa_of_this_reactant_that_this_step_alone_would_split_at_equilibrium": -0.5}}}, {"reaction": "Si(CH3)3(OCH(CH2N(CH3)2)(CH3)) → Si(CH3)3(OC(CH2)(CH3)) + HN(CH3)2", "how": "an elimination", "products_less_the_molecule": {"enthalpy_at_298_K_kJ_per_mol": {"ωB97M-V": 61.9, "PBE0-D3(BJ)": 64.4, "r²SCAN-D4": 56.6, "ωB97M(2)": 64.2}, "agreement": "They agree on its sign, and span 8 kJ/mol, or 13% of ωB97M-V's.", "the_same_in_plane_waves": {"rev-vdW-DF2": 56.3, "r²SCAN+rVV10": 60.2, "optB88-vdW": 56.7, "RPBE": 3.5}, "PBE0-D3(BJ)_entropy_at_298_K_and_1_bar_J_per_mol_K": 193}, "saddle": "In 24 tries the learned potential found no saddle that joins these, which doesn't show that there is none. It has no rate."}], "these_channels_together": {"conditions": "10 Pa of the vapour in 100 Pa of N2. In ωB97M-V at 300 °C the fastest is Si(CH3)3(OCH(CH2N(CH3)2)(CH3)) → Si(CH3)3(OCHCH3) + CH3N(CH2)CH3, which has only a ceiling. It's for single molecules, with no oligomer counted.", "fastest_of_them_at_300_°C": "the same in every method", "log10_of_the_ceiling_on_the_forward_rate_per_s": {"100 °C": {"ωB97M-V": -22.7, "PBE0-D3(BJ)": -20.7, "r²SCAN-D4": -18.2, "ωB97M(2)": -22.8}, "200 °C": {"ωB97M-V": -13.8, "PBE0-D3(BJ)": -11.7, "r²SCAN-D4": -9.7, "ωB97M(2)": -14.4}, "300 °C": {"ωB97M-V": -7.6, "PBE0-D3(BJ)": -5.9, "r²SCAN-D4": -4.2, "ωB97M(2)": -8.1}, "400 °C": {"ωB97M-V": -3.2, "PBE0-D3(BJ)": -1.7, "r²SCAN-D4": -0.3, "ωB97M(2)": -3.7}}, "spread_across_methods_in_powers_of_ten": {"100 °C": 4.6, "200 °C": 4.7, "300 °C": 4.0, "400 °C": 3.4}, "°C_at_which_the_ceiling_on_the_forward_rate_reaches_0.01_per_s": {"ωB97M-V": 435, "PBE0-D3(BJ)": 390, "r²SCAN-D4": 350, "ωB97M(2)": 445}, "°C_at_which_Si(CH3)3(OCH(CH2N(CH3)2)(CH3)) → Si(CH3)3(OCHCH3) + CH3N(CH2)CH3_alone_would_split_1%_of_10_Pa_of_its_reactant_at_equilibrium": {"ωB97M-V": 560, "PBE0-D3(BJ)": 515, "r²SCAN-D4": 465, "ωB97M(2)": 580}}, "species": [{"species": "Si(CH3)3(OCH(CH2N(CH3)2)(CH3))", "spin_in_ωB97M-V": "singlet", "in_PBE0-D3(BJ)": {"bond_lengths_Å": {"C–H": [1.09, 1.1], "C–C": [1.51, 1.52], "C–O": [1.41], "C–N": [1.44, 1.45], "Si–O": [1.65], "Si–C": [1.87]}, "dipole_moment_D": 1.58, "highest_filled_level_eV": -6.34, "orbital_gap_eV": 6.09, "zero_point_energy_kJ_per_mol": 744.0, "entropy_at_298_K_J_per_mol_K": 523, "atoms_Å": "C 0.000 0.000 0.000; H -0.054 -0.180 1.075; H 1.039 0.184 -0.272; H -0.575 0.899 -0.232; C -0.541 -1.182 -0.777; H 0.035 -2.076 -0.504; C -2.008 -1.421 -0.454; H -2.166 -1.342 0.636; H -2.571 -0.609 -0.921; N -2.502 -2.683 -0.966; C -3.928 -2.654 -1.192; H -4.252 -3.601 -1.629; H -4.177 -1.854 -1.891; H -4.506 -2.495 -0.265; C -2.142 -3.790 -0.113; H -2.447 -4.730 -0.575; H -2.619 -3.725 0.882; H -1.063 -3.826 0.036; O -0.375 -0.917 -2.149; Si -0.226 -1.967 -3.418; C -1.844 -2.183 -4.323; H -1.695 -2.737 -5.253; H -2.275 -1.212 -4.580; H -2.561 -2.726 -3.707; C 1.002 -1.148 -4.563; H 1.975 -1.036 -4.080; H 1.141 -1.731 -5.477; H 0.655 -0.153 -4.850; C 0.434 -3.622 -2.852; H 0.668 -4.242 -3.721; H -0.298 -4.159 -2.248; H 1.353 -3.514 -2.270"}}, {"species": "CH3N(CH2)CH3", "spin_in_ωB97M-V": "doublet", "in_PBE0-D3(BJ)": {"bond_lengths_Å": {"C–H": [1.08, 1.09, 1.1], "C–N": [1.37, 1.44]}, "atoms_Å": "C 0.000 0.000 0.000; H 0.278 0.872 -0.575; H 0.413 -0.136 0.989; N -0.320 -1.135 -0.704; C -0.964 -0.959 -1.979; H -2.025 -0.686 -1.873; H -0.462 -0.167 -2.537; H -0.900 -1.882 -2.557; C -0.788 -2.267 0.051; H -0.162 -2.404 0.933; H -0.727 -3.170 -0.558; H -1.830 -2.141 0.384"}}, {"species": "Si(CH3)3(OCHCH3)", "spin_in_ωB97M-V": "doublet", "in_PBE0-D3(BJ)": {"bond_lengths_Å": {"C–H": [1.09, 1.1], "C–C": [1.48], "C–O": [1.35], "Si–O": [1.67], "Si–C": [1.86, 1.87]}, "atoms_Å": "C 0.000 0.000 0.000; H 0.061 -0.933 0.567; H -1.048 0.195 -0.233; H 0.530 -0.169 -0.950; C 0.577 1.123 0.766; H 0.246 2.144 0.593; O 1.848 0.953 1.203; Si 2.644 2.018 2.215; C 1.801 2.025 3.878; H 1.814 1.029 4.325; H 2.297 2.712 4.568; H 0.759 2.337 3.783; C 4.377 1.355 2.325; H 4.988 1.970 2.990; H 4.377 0.335 2.713; H 4.854 1.343 1.343; C 2.617 3.729 1.468; H 3.053 3.727 0.467; H 3.195 4.421 2.085; H 1.602 4.125 1.395"}}, {"species": "CH3", "spin_in_ωB97M-V": "doublet", "in_PBE0-D3(BJ)": {"bond_lengths_Å": {"C–H": [1.08]}, "atoms_Å": "C 0.000 0.000 0.000; H 0.208 0.568 0.894; H -0.318 -1.029 0.076; H 0.110 0.460 -0.970"}}, {"species": "Si(CH3)3(OCH(CH2NCH3)(CH3))", "spin_in_ωB97M-V": "doublet", "in_PBE0-D3(BJ)": {"bond_lengths_Å": {"C–H": [1.09, 1.1], "C–N": [1.43], "C–C": [1.51, 1.52], "C–O": [1.41], "Si–O": [1.66], "Si–C": [1.87]}, "atoms_Å": "C 0.000 0.000 0.000; H 0.242 -0.725 0.777; H -0.007 1.008 0.441; H 0.809 -0.002 -0.745; N -1.247 -0.315 -0.616; C -1.648 0.664 -1.574; H -1.895 1.598 -1.043; H -0.823 0.913 -2.261; C -2.847 0.206 -2.385; H -3.618 -0.123 -1.676; C -3.397 1.326 -3.242; H -2.633 1.681 -3.937; H -3.727 2.166 -2.627; H -4.245 0.969 -3.826; O -2.485 -0.860 -3.228; Si -2.477 -2.486 -2.902; C -3.063 -3.296 -4.478; H -3.044 -4.385 -4.393; H -2.424 -3.013 -5.317; H -4.085 -2.992 -4.718; C -3.625 -2.881 -1.484; H -3.273 -2.412 -0.563; H -4.645 -2.542 -1.681; H -3.661 -3.962 -1.323; C -0.745 -3.073 -2.523; H -0.049 -2.757 -3.304; H -0.711 -4.164 -2.467; H -0.399 -2.672 -1.569"}}, {"species": "CH3N(CH3)CH2CHCH2", "spin_in_ωB97M-V": "singlet", "in_PBE0-D3(BJ)": {"bond_lengths_Å": {"C–H": [1.08, 1.09, 1.1, 1.11], "C–C": [1.32, 1.49], "C–N": [1.44, 1.45]}, "atoms_Å": "C 0.000 0.000 0.000; H 0.914 -0.580 0.083; H -0.732 -0.118 0.790; C -0.204 0.820 -1.020; H -1.131 1.382 -1.090; C 0.775 1.063 -2.121; H 1.125 2.099 -2.055; H 1.661 0.416 -1.980; N 0.184 0.893 -3.434; C 1.057 1.392 -4.469; H 1.279 2.446 -4.294; H 2.015 0.843 -4.521; H 0.567 1.304 -5.440; C -0.183 -0.482 -3.684; H -0.689 -0.558 -4.647; H -0.863 -0.835 -2.909; H 0.693 -1.155 -3.701"}}, {"species": "Si(CH3)3(OH)", "spin_in_ωB97M-V": "singlet", "in_PBE0-D3(BJ)": {"bond_lengths_Å": {"C–H": [1.09], "Si–C": [1.86, 1.87], "Si–O": [1.66], "O–H": [0.96]}, "atoms_Å": "C 0.000 0.000 0.000; H 0.729 0.196 0.791; H 0.229 0.672 -0.831; H 0.147 -1.025 -0.347; Si -1.745 0.252 0.621; C -2.141 -0.935 1.998; H -2.036 -1.969 1.662; H -1.471 -0.785 2.848; H -3.166 -0.797 2.347; C -1.955 2.023 1.182; H -1.756 2.726 0.368; H -2.972 2.202 1.538; H -1.266 2.260 1.996; O -2.840 -0.107 -0.575; H -2.799 0.405 -1.381"}}, {"species": "CH3CHCHN(CH3)CH3", "spin_in_ωB97M-V": "singlet", "in_PBE0-D3(BJ)": {"bond_lengths_Å": {"C–H": [1.08, 1.09, 1.1], "C–C": [1.34, 1.49], "C–N": [1.38, 1.44]}, "atoms_Å": "C 0.000 0.000 0.000; H 0.729 -0.783 0.218; H 0.479 0.964 0.195; H -0.814 -0.097 0.726; C -0.492 -0.098 -1.405; H -1.197 0.658 -1.734; C -0.122 -1.073 -2.239; H 0.606 -1.809 -1.905; N -0.585 -1.314 -3.518; C -1.485 -0.349 -4.085; H -1.844 -0.713 -5.048; H -2.345 -0.211 -3.428; H -1.012 0.634 -4.238; C 0.368 -1.870 -4.445; H 1.080 -1.122 -4.828; H 0.939 -2.659 -3.953; H -0.156 -2.310 -5.296"}}, {"species": "CH3N(CH3)CH2C(CH3)O", "spin_in_ωB97M-V": "singlet", "in_PBE0-D3(BJ)": {"bond_lengths_Å": {"C–H": [1.09, 1.1], "C–C": [1.5, 1.52], "C–O": [1.21], "C–N": [1.44, 1.45]}, "atoms_Å": "C 0.000 0.000 0.000; H 0.168 -0.754 0.771; H -0.017 0.995 0.439; H -0.969 -0.239 -0.445; C 1.076 -0.076 -1.044; O 1.817 0.845 -1.279; C 1.160 -1.358 -1.855; H 2.129 -1.361 -2.379; H 0.379 -1.277 -2.620; N 0.920 -2.551 -1.080; C 0.623 -3.688 -1.920; H 0.402 -4.557 -1.297; H 1.458 -3.955 -2.590; H -0.254 -3.479 -2.534; C 2.031 -2.830 -0.197; H 1.795 -3.689 0.434; H 2.225 -1.975 0.453; H 2.961 -3.050 -0.748"}}, {"species": "SiH(CH3)3", "spin_in_ωB97M-V": "singlet", "in_PBE0-D3(BJ)": {"bond_lengths_Å": {"C–H": [1.09], "Si–C": [1.87], "Si–H": [1.49]}, "atoms_Å": "C 0.000 0.000 0.000; H -1.045 -0.303 -0.106; H 0.044 0.793 0.749; H 0.559 -0.855 0.384; Si 0.692 0.579 -1.642; H 2.116 0.980 -1.445; C 0.628 -0.808 -2.899; H 1.195 -1.676 -2.559; H -0.403 -1.127 -3.070; H 1.043 -0.491 -3.858; C -0.267 2.064 -2.263; H -1.318 1.808 -2.418; H 0.134 2.424 -3.213; H -0.226 2.889 -1.548"}}, {"species": "Si(CH3)3(OC(CH2)(CH3))", "spin_in_ωB97M-V": "singlet", "in_PBE0-D3(BJ)": {"bond_lengths_Å": {"C–H": [1.08, 1.09], "C–C": [1.33, 1.49], "C–O": [1.35], "Si–O": [1.67], "Si–C": [1.86, 1.87]}, "atoms_Å": "C 0.000 0.000 0.000; H 0.295 -0.988 -0.323; H -0.542 0.083 0.930; C 0.280 1.097 -0.703; C -0.114 2.472 -0.284; H -0.653 2.458 0.662; H 0.774 3.100 -0.180; H -0.744 2.930 -1.049; O 0.950 1.114 -1.877; Si 1.597 -0.133 -2.782; C 2.921 -1.022 -1.812; H 3.416 -1.762 -2.446; H 2.523 -1.541 -0.939; H 3.680 -0.317 -1.466; C 0.252 -1.304 -3.331; H -0.217 -1.823 -2.494; H 0.665 -2.058 -4.006; H -0.529 -0.763 -3.870; C 2.340 0.739 -4.247; H 3.105 1.450 -3.930; H 1.577 1.290 -4.800; H 2.804 0.025 -4.931"}}, {"species": "HN(CH3)2", "spin_in_ωB97M-V": "singlet", "in_PBE0-D3(BJ)": {"bond_lengths_Å": {"C–H": [1.09, 1.1], "C–N": [1.45], "N–H": [1.01]}, "atoms_Å": "C 0.000 0.000 0.000; H -0.868 -0.658 0.091; H -0.229 0.743 -0.765; H 0.844 -0.614 -0.354; N 0.241 0.653 1.266; H 0.952 1.363 1.157; C 0.626 -0.271 2.308; H 1.496 -0.897 2.051; H -0.209 -0.944 2.522; H 0.853 0.274 3.225"}}], "relaxed_again_in_plane_waves": {"method": "From the same search, relaxed in rev-vdW-DF2 with the spin held, and with vibrations by finite differences. Its entropy is harmonic, at 1 bar, with softer modes raised to 50 cm⁻¹.", "species": [{"species": "Si(CH3)3(OCH(CH2N(CH3)2)(CH3))", "in_rev-vdW-DF2": {"spin": "singlet", "entropy_at_298_K_J_per_mol_K": 536, "wavenumbers_cm⁻¹_(imaginary_as_negative)": "36 62 74 91 120 136 151 159 164 188 199 208 224 234 252 267 304 306 361 406 406 474 502 589 654 665 668 690 738 746 825 834 838 845 885 901 988 1030 1036 1065 1083 1094 1120 1141 1188 1228 1233 1242 1254 1271 1295 1326 1351 1361 1390 1398 1407 1408 1409 1411 1416 1426 1431 1432 1435 1445 1447 1450 1459 2801 2808 2821 2884 2938 2939 2941 2947 2966 2968 2974 3006 3006 3014 3014 3015 3016 3019 3029 3029 3035"}}]}, "notes_on_the_results": {"doubts": ["The total lacks Si(CH3)3(OCH(CH2N(CH3)2)(CH3)) → Si(CH3)3(OC(CH2)(CH3)) + HN(CH3)2, which has no rate but may be faster."]}, "run_times": ["search over shapes, conformers and spins, with the learned potential OrbMol-v2, 2 runs (28 to 32 atoms): 99 to 127 s each on 16 vCPUs (AMD EPYC, Intel Xeon).", "rev-vdW-DF2 relaxations and vibrations in plane waves, in the DFT code (32 atoms): 2,237 s on 16 vCPUs (AMD EPYC).", "single points in four functionals in plane waves, in the DFT code, 7 runs (22 to 32 atoms): 94 to 283 s each on 16 vCPUs (AMD EPYC, Intel Xeon).", "PBE0-D3(BJ) relaxations and vibrations, in the DFT code, 2 runs (28 to 32 atoms): 146 to 191 s each on 16 vCPUs (AMD EPYC, Intel Xeon).", "single points in four functionals, with PBE0's charges and bond orders, in the DFT code, 5 runs (28 to 32 atoms): 116 to 361 s each on 16 vCPUs (AMD EPYC, Intel Xeon).", "survey of the ways to fall apart, with the learned potential OrbMol-v2 (32 atoms): 49 s on 16 vCPUs (AMD EPYC).", "CCSD(T), not tried on CPUs once it had given no value on a GPU, 5 runs: 2 to 3 s each on 4 vCPUs (Intel Xeon).", "search over shapes, conformers and spins, with the learned potential OrbMol-v2, 10 runs (4 to 22 atoms): 13 to 67 s each on 4 vCPUs (AMD EPYC, Intel Xeon).", "PBE0-D3(BJ) relaxations and vibrations, in the DFT code, 5 runs (4 to 15 atoms): 8 to 62 s each on 4 vCPUs (AMD EPYC).", "single points in four functionals, with PBE0's charges and bond orders, in the DFT code, 5 runs (4 to 15 atoms): 8 to 62 s each on 4 vCPUs (AMD EPYC).", "CCSD(T) in a triple-zeta basis, and MP2 in a quadruple-zeta one, in the DFT code, 2 runs (10 to 12 atoms): 8 to 90 s each on 8 vCPUs (AMD EPYC).", "single points in four functionals in plane waves, in the DFT code, 9 runs (4 to 20 atoms): 61 to 355 s each on 8 vCPUs (AMD EPYC, Intel Xeon).", "PBE0-D3(BJ) relaxations and vibrations, in the DFT code, 5 runs (17 to 22 atoms): 38 to 195 s each on 8 vCPUs (AMD EPYC, Intel Xeon).", "single points in four functionals, with PBE0's charges and bond orders, in the DFT code, 5 runs (17 to 22 atoms): 35 to 94 s each on 8 vCPUs (AMD EPYC).", "CCSD(T) in a triple-zeta basis, and MP2 in a quadruple-zeta one, in the DFT code, in which at least one calculation stopped for want of memory (20 atoms): 49 s on 16 vCPUs (AMD EPYC).", "CCSD(T) in a triple-zeta basis, and MP2 in a quadruple-zeta one, in the DFT code, 2 runs (20 to 22 atoms): 203 to 703 s each on 32 vCPUs (AMD EPYC, Intel Xeon).", "CCSD(T) in a triple-zeta basis, and MP2 in a quadruple-zeta one, in the DFT code (4 atoms): 4 s on 4 vCPUs (AMD EPYC).", "search for a saddle point, with the learned potential OrbMol-v2, 6 runs (32 atoms): 209 to 754 s each on 16 vCPUs (AMD EPYC, Intel Xeon).", "CCSD(T) in a triple-zeta basis, and MP2 in a quadruple-zeta one, in the DFT code, 5 runs (14 to 18 atoms): 20 to 115 s each on 16 vCPUs (AMD EPYC).", "PBE0-D3(BJ) saddle search and vibrations, in the DFT code, 3 runs (32 atoms): 158 to 877 s each on 16 vCPUs (AMD EPYC, Intel Xeon).", "single points in four functionals in plane waves, in the DFT code, in which at least one calculation stopped for want of memory (22 atoms): 153 s on 8 vCPUs (Intel Xeon)."]}